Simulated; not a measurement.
{"formula": "Ag2Zn3Al2", "space_group": "C2/m", "property": "optical response and colour of a metal", "method": {"name": "r²SCAN", "program": "our DFT code", "known_error": "In our tests on 21 metals, its reflectance near 633 nm missed the measured one by 4 percentage points in the median, but by 19 to 28 in copper, TiN and AuAl₂, and in an earlier test by 38 in VN."}, "notes": ["The spectrum is that of independent particles, without local fields or spin–orbit coupling. The free electrons' damping isn't calculated, but taken as 0.1 eV. The transitions between bands are smeared by 0.1 eV, and their lifetimes, which would smooth peaks and dips, are left out.", "A reflectance is a flat surface's at normal incidence, and the colour is that of its mirror reflection in daylight. They and ε are means over polarisations. The film is free-standing and has that mean ε, and the sunlight is AM1.5G. The sphere is far smaller than the wavelength, and a value for a range is a mean over photon energy.", "r²SCAN puts the filled d bands of Ag too high, so any transitions from them begin too low, in a true metal by some tenths of an eV.", "The lowest plasmon is taken as the first energy at which ε₁ rises through zero with an ε₂ under 2, or under 5 if that zero is sharp. The strongest peak of energy loss can lie far higher. Over 8 eV ε₁ often grazes zero, so the plasmon can be many eV wide, and another zero could have counted. Its energy hasn't been tested against measurement."], "structure": {"cell": {"a": 13.196, "b": 2.981, "c": 6.437, "beta": 118.32}, "sites": [["Ag", "4i", 0.145, 0, 0.4745], ["Zn", "2a", 0, 0, 0], ["Zn", "4i", 0.2142, 0, 0.1284], ["Al", "4i", 0.4363, 0, 0.2559]], "relaxed_in": "r²SCAN", "starting_structure": "a calculated one from the Alexandria database"}, "values": {"unscreened_plasma_energy_of_free_electrons_eV": 7.19, "least_unscreened_plasma_energy_over_polarisations_eV": 5.93, "polarisation_of_plasmon_and_onset": "in the direction in which the crystal conducts best", "lowest_plasmon_eV": 11.92, "interband_onset_eV": null, "reflectance_percent": {"450 nm": 79, "550 nm": 77, "633 nm": 76, "650 nm": 76}, "permittivity_at_633_nm": {"ε1": -23, "ε2": 29}, "interband_ε2": {"0.5 eV": 81, "0.75 eV": 53, "1 eV": 50, "1.25 eV": 49, "1.5 eV": 40, "2 eV": 28, "3 eV": 10, "5 eV": 2.6}, "plasmonic_quality_−ε1/ε2_at_633_nm": 0.78, "colour_CIELAB": {"L*": 90, "a*": 0, "b*": -2, "C*": 2}, "sunlight_absorbed_by_an_opaque_piece_percent": 22, "daylight_through_a_10_nm_film_percent": 13, "width_of_hyperbolic_range_eV": 0.0, "absorption_of_a_small_sphere_in_water_um2_per_um3": {"400 to 700 nm": 7.4, "700 to 1350 nm": 2.3}, "mean_interband_ε2_from_800_to_2500_nm": 52}, "ground_state": {"method": "r²SCAN", "program": "our DFT code", "energy_above_hull_meV_per_atom": 68, "magnetic_order": "none"}, "repeats": [{"of": "a metal's optical spectrum", "report": ["Where the record gives no value, any figure that this repeat has for it isn't a value either.", "Optical spectrum by independent particles, in VASP with r²SCAN, on the structure that r²SCAN relaxed in our DFT code, without local fields or spin–orbit coupling. It takes from our DFT code what the highest bands add to ε₁. The free electrons' damping isn't calculated, but taken as 0.1 eV. VASP smears the transitions by 0.24 eV, against 0.1 in our DFT code, so more of the lowest ones' absorption can show at 0.5 eV. VASP's usual k-meshes left some of the spectrum's values unsettled, so they are all from a denser run.", "The free electrons' plasma energy is 7.07 eV (8.2 along b, 7.0 at 14° from a and 5.8 at 14° from c). The plasmon is given for light polarised in the direction in which the crystal conducts best. With the other transitions, the lowest plasmon lies at 11.69 eV, where that polarisation's ε₁ rises through zero and ε₂, with the free electrons' part, is 1.0.", "The transitions between bands give a mean ε₂ of 95 at 0.5 eV, 53 at 1 eV, 28 at 2 eV, 11 at 3 eV and 2.7 at 5 eV. For light polarised in the direction in which the crystal conducts best, their ε₂ is already over 1 at 0.3 eV, the lowest energy that is looked at, so no onset is given. A clear window, in which it stays under 1 just above the plasmon, is looked for only where the plasmon lies under 5 eV.", "At 633 nm (1.96 eV) the mean ε is −23 + 29i, so that −ε₁/ε₂ is 0.79, and a flat surface reflects 76%, as a mean over polarisations. By axis, ε is −31 + 23i along b, −26 + 29i at 46° from a and −12 + 36i at 17° from c. With the polarisation, the reflectance runs from 69 to 82%, a contrast of 13 points.", "It reflects 78% at 450 nm, 77% at 550 nm and 76% at 650 nm. In daylight that is a lightness L* of 90, with a* = 0 (red is positive and green negative) and b* = −1 (yellow is positive and blue negative), for a chroma of 1.", "An opaque piece absorbs 22% of sunlight (AM1.5G), and a free film 10 nm thick, with its ε averaged over directions, would pass 13% of daylight.", "A sphere of it in water, far smaller than the wavelength, has a cross-section for absorption, in μm² for each μm³, of 7.5 from 400 to 700 nm and 2.3 from 700 to 1350 nm, as means over photon energy. It has no strong, clear peak between 0.5 and 5 eV, but rises to 172 by 5 eV. The sphere's plasmon needs ε₁ near −3.5 and a small ε₂.", "From 800 to 2500 nm the transitions between bands give a mean ε₂ of 56. Within that range their ε₂ is 95 at 0.5 eV, 60 at 0.75 eV, 53 at 1 eV, 50 at 1.25 eV and 41 at 1.5 eV.", "Between 0.3 and 8 eV, ε₁ has opposite signs for two polarisations over no range that is 0.05 eV wide, so it isn't hyperbolic.", "These values are from the mean of the spectra on several k-meshes, whose plasma energies are 7.0, 7.1 and 7.1 eV."]}], "notes_on_the_results": {"notes": ["The free electrons' plasma energy is 7.19 eV (8.5 along b, 6.9 nearly perpendicular to the bc plane and 5.9 at 9° from c). The plasmon is given for light polarised in the direction in which the crystal conducts best. With the transitions between bands, the lowest plasmon lies at 11.92 eV, where that polarisation's ε₁ rises through zero and ε₂, with the free electrons' part, is 1.0.", "For light polarised in the direction in which the crystal conducts best, the ε₂ of the transitions between bands is already over 1 at 0.3 eV, the lowest energy that is looked at, so no onset is given. A clear window, in which it stays under 1 just above the plasmon, is looked for only where the plasmon lies under 5 eV.", "At 633 nm, by axis, ε is −31 + 22i along b, −25 + 28i at 47° from a and −12 + 36i at 19° from c. Depending on the polarisation, the reflectance runs from 69 to 83%, a contrast of 14 points.", "The absorption of a small sphere of it in water has no strong, clear peak between 0.5 and 5 eV, but rises to 173 μm² per μm³ by 5 eV. The sphere's plasmon needs ε₁ near −3.5 and a small ε₂.", "From 0.93 eV to 1.01 eV, ε₁ is negative for one polarisation and positive for another. But to count as hyperbolic it has to be larger in size than ε₂ in both, and no such range is 0.05 eV wide. Within that stretch it comes nearest at 0.96 eV, where ε is −96 + 47i along b and 1.1 + 63i at 17° from c."]}, "run_times": {"this_property": ["Our DFT code, r²SCAN single point with independent-particle optics (7 atoms, 648 k-points, 324-point k-mesh for the optics, 76 bands, k·p interpolation between the k-points): 1.9 min on 4 vCPUs (Intel Xeon)."]}}